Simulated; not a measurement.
{"formula": "Ba2V5O8(PO4)4", "space_group": "Cm", "property": "orbital make-up of the electronic states", "method": {"name": "r²SCAN+U (U = 1 eV on V), with Löwdin's projections of the states", "program": "our DFT code", "known_error": "In our tests on eleven compounds of Cr to Ni, VASP's U, which acts on other orbitals than our DFT code's, gave the d states 1 to 9 points more of the valence edge, in one made the lowest empty state another band's, and moved the d states' centre up by up to 0.4 eV and the anion's p down by up to 0.6 in the five where those were compared, while another choice of orbitals often changes a share by 10 to 60% of itself."}, "notes": ["Our DFT code projects the states on free atoms' orbitals, made orthogonal by Löwdin's method, and our own script averages over energy, so counts and shares are approximate.", "A shell's centre is the mean energy of the middle 80% of its filled states, over all its element's atoms, and its marks are the means around their 10% and 90% points. Its count includes its share of the bonds, so a formally empty shell has one too.", "What a shell has below the lowest energy that is counted, as in the 2s bands of N, O and F, is left out, so its count can be short.", "Energies are from the valence-band top, and states are counted down to −12 eV, or −17 for Ba 5p. A shell may have gaps between its marks, so its centre is a mean and needn't be a level. Weight in a distant band can pull a mark far out, and the centre too.", "The U lowers the filled states of the shell that it acts on and raises the empty ones, so these figures depend on its size.", "The shares of the highest filled and the lowest empty state are means over any states that are degenerate with them. Those within 0.3 eV can differ, since a flatter band nearby can outweigh that state.", "The rest of the states lies in shells that aren't named, such as most elements' outer s, or in no orbital, as between the atoms. Most metals' empty p shells aren't projected on, so their neighbours' counts and shares take in part of that weight.", "The empty d shell of Ba is projected on for the shares, and not for the counts.", "The d shell of Ba is wide enough to take in part of the neighbours' states, so its weight in the filled states can be too high.", "These states are calculated without spin–orbit coupling, which would split Ba 5p.", "The remaining notes are on the crystal's structure and ground state.", "r²SCAN+U can choose the wrong magnetic order, or give one to a crystal that really has none.", "A U can give moments to a compound with one d electron that really has none, as it does the metal SrVO₃, and VO₂, whose ions really pair."], "caution": "The crystal's structure or ground state is in some doubt; see the notes after the results.", "structure": {"cell": {"a": 12.336, "b": 23.038, "c": 7.667, "beta": 113.87}, "sites": [["Ba", "2a", -0.0013, 0, 0.0001], ["Ba", "2a", 0.1482, 0, 0.5806], ["Ba", "4b", 0.0461, 0.2517, 0.5362], ["V", "2a", 0.3501, 0, 0.2072], ["V", "2a", 0.6929, 0, 0.8264], ["V", "4b", 0.226, 0.1884, 0.2724], ["V", "4b", 0.2415, 0.3616, 0.3308], ["V", "4b", 0.3383, 0.1444, 0.7345], ["V", "4b", 0.3559, 0.3177, 0.7991], ["P", "4b", 0.1116, 0.1325, 0.854], ["P", "4b", 0.1183, 0.37, 0.8495], ["P", "4b", 0.4533, 0.128, 0.219], ["P", "4b", 0.472, 0.3683, 0.2219], ["O", "2a", 0.2401, 0, 0.2743], ["O", "2a", 0.2939, 0, 0.9782], ["O", "2a", 0.779, 0, 0.714], ["O", "2a", 0.7828, 0, 0.0473], ["O", "4b", 0.0007, 0.3373, 0.7607], ["O", "4b", 0.0094, 0.1785, 0.8023], ["O", "4b", 0.0212, 0.0732, 0.2969], ["O", "4b", 0.0672, 0.1798, 0.2688], ["O", "4b", 0.0655, 0.0731, 0.7813], ["O", "4b", 0.0829, 0.3507, 0.321], ["O", "4b", 0.1032, 0.4324, 0.7716], ["O", "4b", 0.1702, 0.3724, 0.0657], ["O", "4b", 0.1775, 0.1313, 0.0736], ["O", "4b", 0.1871, 0.1597, 0.757], ["O", "4b", 0.1987, 0.3351, 0.7782], ["O", "4b", 0.2104, 0.253, 0.1927], ["O", "4b", 0.2682, 0.4249, 0.4051], ["O", "4b", 0.2833, 0.194, 0.5181], ["O", "4b", 0.2941, 0.3165, 0.5463], ["O", "4b", 0.3164, 0.0819, 0.6386], ["O", "4b", 0.3619, 0.2528, 0.8708], ["O", "4b", 0.3859, 0.1719, 0.2903], ["O", "4b", 0.3878, 0.3425, 0.307], ["O", "4b", 0.4061, 0.373, -0.0004], ["O", "4b", 0.411, 0.1276, 0.0058], ["O", "4b", 0.442, 0.0664, 0.2912]], "relaxed_in": "r²SCAN+U (U = 1 eV on V)", "starting_structure": "a calculated one from the Materials Project"}, "values": {"filled_shells": {"Ba 5p": {"electrons_per_atom": 5.9, "centre_eV": -11.59, "lower_mark_eV": -12.1, "upper_mark_eV": -10.0}, "V 3d": {"electrons_per_atom": 2.9, "centre_eV": -4.66, "lower_mark_eV": -7.2, "upper_mark_eV": -2.3}, "P 3p": {"electrons_per_atom": 1.0, "centre_eV": -6.71, "lower_mark_eV": -7.9, "upper_mark_eV": -3.8}, "O 2p": {"electrons_per_atom": 4.9, "centre_eV": -4.19, "lower_mark_eV": -7.6, "upper_mark_eV": -2.1}}, "shares_within_0.3_eV_of_the_valence_band_top_percent": {"V 3d": 80, "O 2p": 17, "P 3p": 1, "the rest": 2}, "shares_within_0.3_eV_of_the_conduction_band_bottom_percent": {"V 3d": 82, "O 2p": 15, "P 3p": 1, "the rest": 2}, "shares_of_the_highest_filled_state_percent": {"V 3d": 76, "O 2p": 22, "P 3p": 1, "the rest": 2}, "shares_of_the_lowest_empty_state_percent": {"V 3d": 85, "O 2p": 12, "P 3p": 1, "the rest": 2}, "other_spins_edge_below_the_valence_band_top_eV": 1.68, "other_spins_edge_above_the_conduction_band_bottom_eV": 0.07, "top_and_bottom_have_opposite_spins": false}, "ground_state": {"method": "r²SCAN+U", "program": "our DFT code", "energy_above_hull_meV_per_atom": 12, "magnetic_order": "ferromagnetic", "kind_of_order_is_decided_in_this_method": false}, "notes_on_the_results": {"notes": ["The highest energy at which Ba 5p holds most of the states is −10.98 eV, and the next band begins 0.85 eV above that.", "The remaining notes are on the crystal's structure and ground state.", "The magnetic order is undecided, since the lowest states are too close to rank with confidence.", "The electrons with a U may settle in several states, and this is the lowest that a search found in this cell."]}, "run_times": {"this_property": ["Our DFT code, r²SCAN+U single point with density of states, 2 runs (70 atoms, 4×4×4 k-mesh, 8×8×8 k-mesh for the density of states, spin-polarised): 44 to 67 min each on 16 vCPUs (AMD EPYC).", "Of these, the runs added for the analysis of the shells (methods run: r²SCAN+U) used 12 vCPU-hours.", "Of these, the runs added for the analysis of the band edges (methods run: r²SCAN+U) used 18 vCPU-hours.", "A calculation may also rest on runs that weren't added for it."]}}